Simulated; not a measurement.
{"formula": "Pt3Ga7", "space_group": "Im-3m", "property": "Seebeck coefficient against doping and temperature", "of": {"carriers": "electrons"}, "method": {"name": "Boltzmann equation at a constant relaxation time, on r²SCAN's bands with spin–orbit coupling", "program": "The DFT code and BoltzTraP2 26.3.1", "known_error": "In our tests on six undoped semimetals at 300 K, it had the wrong sign in four, and missed the measured coefficients by 9 to 177 μV/K. In later tests with the DFT code on ScAs and WSi₂, whose bands overlap by over 1 eV, it had the right signs, and missed their small coefficients by up to 7 μV/K. Our only test on a doped crystal whose bands overlap by over 0.1 eV in r²SCAN was Cu₃SbSe₄, which is really a semiconductor, and there it missed measured coefficients by up to 340 μV/K."}, "notes": ["Each mass is that of one parabolic band with as many electrons and the same conductivity or Seebeck coefficient. Those are of the electrons alone, and count the undoped crystal's own among them.", "While one sign of carrier conducts, the coefficient depends on how the relaxation time changes with energy, and not on its length. The second set of values has scattering in proportion to the density of states, which in doped crystals missed measurements by more, nearly always falling short, and sometimes had the wrong sign. Among undoped semimetals it had the measured sign in CoSi, NbP, NbAs, TaAs and ScAs, but on r²SCAN's bands not in Fe₂VAl.", "Doping only moves the Fermi level in the static crystal's bands, which is crude at 10²¹ per cm³. Phonon drag and polarons are left out, and whether the crystal can be so doped or so heated isn't calculated."], "caution": "Some of these results are doubtful; see the notes after them.", "values": {"net_doping_per_cm3": [1e+18, 1e+19, 1e+20, 1e+21], "seebeck_coefficient_microvolt_per_K": {"300 K": [-1, -1, -1, 1], "600 K": [-1, -1, -1, 2], "900 K": [-1, -1, 0, 3]}, "seebeck_coefficient_with_scattering_by_density_of_states_microvolt_per_K": {"300 K": [-10, -10, -9, -7], "600 K": [-18, -18, -17, -12], "900 K": [-24, -24, -23, -16]}, "conductivity_over_relaxation_time_1e18_per_ohm_m_s": {"300 K": [450, 450, 450, 440], "600 K": [440, 440, 440, 440], "900 K": [440, 440, 440, 430]}, "undoped_seebeck_coefficient_microvolt_per_K": {"300 K": -1, "600 K": -1, "900 K": -1}, "undoped_seebeck_coefficient_with_scattering_by_density_of_states_microvolt_per_K": {"300 K": -10, "600 K": -18, "900 K": -24}, "undoped_conductivity_over_relaxation_time_1e18_per_ohm_m_s": {"300 K": 450, "600 K": 440, "900 K": 440}, "undoped_carriers_of_each_sign_per_cm3": {"300 K": 2.7e+21, "600 K": 2.7e+21, "900 K": 2.8e+21}, "fermi_level_above_the_conduction_band_bottom_eV": {"300 K": [0.56, 0.56, 0.56, 0.63], "600 K": [0.56, 0.56, 0.57, 0.64], "900 K": [0.57, 0.57, 0.57, 0.64]}, "conductivity_mass_in_electron_masses": {"300 K": [0.29, 0.29, 0.29, 0.31], "600 K": [0.3, 0.3, 0.3, 0.32], "900 K": [0.31, 0.31, 0.31, 0.33]}, "seebeck_mass_in_electron_masses": {"300 K": [0.76, 0.76, 0.73, 0.51], "600 K": [0.65, 0.65, 0.64, 0.48], "900 K": [0.63, 0.63, 0.62, 0.46]}, "highest_power_factor_over_relaxation_time_1e10_W_per_m_K2_s": {"300 K": 0.067, "600 K": 0.033, "900 K": 0.022}, "doping_at_that_power_factor_per_cm3": {"300 K": 1e+17, "600 K": 1e+17, "900 K": 1e+17}, "seebeck_coefficient_at_that_power_factor_microvolt_per_K": {"300 K": -1, "600 K": -1, "900 K": -1}, "overlap_of_these_bands_eV": 1.57}, "structure": {"cell": {"a": 8.797}, "sites": [["Pt", "12e", 0.3412, 0, 0], ["Ga", "12d", 0.25, 0, 0.5], ["Ga", "16f", 0.1642, 0.1642, 0.1642]], "relaxed_in": "r²SCAN", "starting_structure": "a calculated one from the Materials Project"}, "ground_state": {"method": "r²SCAN", "program": "dft", "energy_above_hull_meV_per_atom": 9, "magnetic_order": "none"}, "notes_on_the_results": {"notes": ["The undoped crystal's own electrons and holes change the coefficient by 10 μV/K or more up to 10²¹ per cm³ at 300 K, up to 10²¹ at 600 K and up to 10²¹ at 900 K, and the second set's often at heavier doping and lower temperature too. Those values, of which some even have their sign reversed, hang on the overlap, and on giving electrons and holes the same relaxation time. HSE06 gives these bands no gap.", "The bands have an overlap of 1.57 eV, against an overlap of 1.62 eV without spin–orbit coupling. A narrow gap or an overlap can change much with the method, and these results with it.", "Within 0.3 eV of their bottom, the conduction bands have minima at a point near k = (0.72, 0.28, 0.27) (8 valleys), at a point near k = (0.83, 0.17, 0.17) (8 valleys, 0.06 eV higher), at P (2 valleys, 0.07 eV higher) and at a point near k = (0.57, 0.43, 0.43) (8 valleys, 0.09 eV higher). Here k is in the reciprocal axes of the conventional cell. Valleys with a barrier of under 15 meV between them count as one.", "BoltzTraP2 interpolated the bands from 514 k-points that symmetry leaves distinct, and misses further points in and around the overlap by about 4 meV.", "If the real crystal has a gap, even HSE06 may leave it too narrow or closed, since the structure was relaxed without one, which can move the bonds that set it.", "The undoped values hang on the overlap, and the coefficient above all on the assumption that electrons and holes have the same relaxation time.", "The highest power factor is sought among the dopings of 10¹⁷ to 10²¹ per cm³ that give the coefficient the carriers' own sign, and leave the Fermi level within 0.5 eV of the overlap. At 300, 600 and 900 K it is still rising at one of those limits. At 300, 600 and 900 K its coefficient is under 100 μV/K in size, so the carriers' own conduction of heat would leave a poor thermoelectric."]}, "run_times": {"this_property": ["r²SCAN+SOC single point with band energies, 6 runs (20 atoms, 6×6×6 k-mesh): from 28 s (bands at 10 k-points) to 2.3 min (bands at 129 k-points) on 16 vCPUs (AMD EPYC), summing to 9.5 min.", "BoltzTraP2, band interpolation and Boltzmann transport (20 atoms, 17 bands, 514 irreducible k-points): 9 s on 4 vCPUs (AMD EPYC).", "BoltzTraP2, band interpolation and search for valleys (20 atoms, 17 bands, 514 irreducible k-points): 7 s on 4 vCPUs (AMD EPYC).", "Together these used 2.6 vCPU-hours."]}}